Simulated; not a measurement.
{"formula": "Cu5SnO4(BO3)2", "space_group": "P2_1/c", "property": "orbital make-up of the electronic states", "method": {"name": "r²SCAN+U (U = 3 eV on Cu), with Löwdin's projections of the states", "program": "our DFT code", "known_error": "In our tests on eleven compounds of Cr to Ni, VASP's U, which acts on other orbitals than our DFT code's, gave the d states 1 to 9 points more of the valence edge, in one made the lowest empty state another band's, and moved the d states' centre up by up to 0.4 eV and the anion's p down by up to 0.6 in the five where those were compared, while another choice of orbitals often changes a share by 10 to 60% of itself."}, "notes": ["Our DFT code projects the states on free atoms' orbitals, made orthogonal by Löwdin's method, and our own script averages over energy, so counts and shares are approximate.", "A shell's centre is the mean energy of the middle 80% of its filled states, over all its element's atoms, and its marks are the means around their 10% and 90% points. Its count includes its share of the bonds, so a formally empty shell has one too.", "What a shell has below the lowest energy that is counted, as in the 2s bands of N, O and F, is left out, so its count can be short.", "Energies are from the valence-band top, and states are counted down to −12 eV, or −17 for Sn 5s. A shell may have gaps between its marks, so its centre is a mean and needn't be a level. Weight in a distant band can pull a mark far out, and the centre too.", "The U lowers the filled states of the shell that it acts on and raises the empty ones, so these figures depend on its size.", "The shares of the highest filled and the lowest empty state are means over any states that are degenerate with them. Those within 0.3 eV can differ, since a flatter band nearby can outweigh that state.", "The rest of the states lies in shells that aren't named, such as most elements' outer s, or in no orbital, as between the atoms. Most metals' empty p shells aren't projected on, so their neighbours' counts and shares take in part of that weight.", "These states are calculated without spin–orbit coupling, which would split Sn 5p.", "The remaining notes are on the crystal's structure and ground state.", "In our tests on ten oxides and oxychlorides of divalent Cu, the gap in r²SCAN with a U missed measured ones by 0.4 eV on average, and was from 1.0 too narrow to 0.4 too wide.", "r²SCAN+U can choose the wrong magnetic order, or give one to a crystal that really has none."], "caution": "The crystal's structure or ground state is in some doubt; see the notes after the results.", "structure": {"cell": {"a": 6.369, "b": 9.556, "c": 12.185, "beta": 93.67}, "sites": [["Cu", "2a", 0, 0, 0], ["Cu", "2b", 0.5, 0, 0], ["Cu", "4e", 0.0221, -0.0006, 0.2806], ["Cu", "4e", 0.2123, 0.7324, 0.6233], ["Cu", "4e", 0.2564, 0.5188, 1.0002], ["Cu", "4e", 0.4658, 0.5222, 0.2245], ["Sn", "4e", 0.2841, 0.2359, 0.8776], ["B", "4e", 0.1893, 0.7238, 0.3668], ["B", "4e", 0.309, 0.2462, 0.1299], ["O", "4e", 0.021, 0.1051, 0.8553], ["O", "4e", 0.0853, 0.1088, 0.4131], ["O", "4e", 0.1702, 0.6568, 0.2662], ["O", "4e", 0.186, 0.6513, 0.4647], ["O", "4e", 0.2188, 0.6336, 0.8667], ["O", "4e", 0.2861, 0.112, 0.6296], ["O", "4e", 0.318, 0.1722, 0.2271], ["O", "4e", 0.317, 0.1655, 0.037], ["O", "4e", 0.4402, 0.6374, 0.0937], ["O", "4e", 0.506, 0.5817, 0.6441]], "relaxed_in": "r²SCAN+U (U = 3 eV on Cu)", "starting_structure": "a calculated one from the Open Quantum Materials Database"}, "values": {"filled_shells": {"Cu 3d": {"electrons_per_atom": 9.2, "centre_eV": -3.46, "lower_mark_eV": -5.7, "upper_mark_eV": -1.6}, "Sn 5s": {"electrons_per_atom": 0.6, "centre_eV": -7.08, "lower_mark_eV": -8.7, "upper_mark_eV": -3.3}, "Sn 5p": {"electrons_per_atom": 0.9, "centre_eV": -4.95, "lower_mark_eV": -7.5, "upper_mark_eV": -2.0}, "B 2p": {"electrons_per_atom": 1.0, "centre_eV": -5.25, "lower_mark_eV": -7.0, "upper_mark_eV": -2.5}, "O 2p": {"electrons_per_atom": 5.1, "centre_eV": -3.54, "lower_mark_eV": -6.9, "upper_mark_eV": -0.9}}, "shares_within_0.3_eV_of_the_valence_band_top_percent": {"O 2p": 71, "Cu 3d": 25, "the rest": 3}, "shares_within_0.3_eV_of_the_conduction_band_bottom_percent": {"Cu 3d": 69, "O 2p": 22, "B 2p": 1, "Sn 5p": 1, "the rest": 7}, "shares_of_the_highest_filled_state_percent": {"O 2p": 72, "Cu 3d": 25, "the rest": 2}, "shares_of_the_lowest_empty_state_percent": {"Cu 3d": 74, "O 2p": 16, "B 2p": 1, "Sn 5p": 1, "the rest": 8}, "other_spins_edge_below_the_valence_band_top_eV": 0.09, "other_spins_edge_above_the_conduction_band_bottom_eV": 0.11, "top_and_bottom_have_opposite_spins": true}, "ground_state": {"method": "r²SCAN+U", "program": "our DFT code", "energy_above_hull_meV_per_atom": 22, "magnetic_order": "ferrimagnetic", "kind_of_order_is_decided_in_this_method": false}, "notes_on_the_results": {"notes": ["The remaining notes are on the crystal's structure and ground state.", "The magnetic order is undecided, since the lowest states are too close to rank with confidence.", "The electrons with a U may settle in several states, and this is the lowest that a search found in this cell."]}, "run_times": {"this_property": ["Our DFT code, r²SCAN+U single point with density of states (72 atoms, 36 k-points, 270-point k-mesh for the density of states, spin-polarised): 16 min on 16 vCPUs (AMD EPYC)."]}}